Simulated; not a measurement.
{"fragment": "Al(CH3)3", "formula": "AlC3H9", "covered_by": "acac*, 3 in the cell, or 1.9 a nm²", "abbreviations": {"acac": "acetylacetonate, C5H7O2"}, "face": "Rh(111)", "about": "Part of a network of reactions for the thermal atomic layer deposition of Rh on itself. The slab was cut from the crystal at rev-vdW-DF2's lattice (a = 3.811 Å), and is 6.6 Å thick, with its lowest 50% of atoms held. In rev-vdW-DF2's tests of this slab with Cl, CO and an adatom, a finer k-mesh than the energies' moved an energy of adsorption by up to 0.01 eV (0.6%), a wider cell (where the site was the same) by 0.04 eV (2.1%), and more held layers by 0.06 eV (3.0%), where the percentages are of those energies' mean size. The clean slab has no moment in rev-vdW-DF2, but r²SCAN+rVV10 has a magnetic state that is 3 meV an atom lower, which isn't used.", "method": "Plane-wave PAW DFT in our DFT code. rev-vdW-DF2 made the structures and vibrations, from starts that learned potentials proposed, and r²SCAN+rVV10, optB88-vdW and RPBE are single points on those structures. optB88-vdW is close kin to rev-vdW-DF2, so their agreement shows little. RPBE has no dispersion, so it binds large fragments too weakly, to the slab and to each other. A star marks what is adsorbed. Energies are electronic, with no zero-point energy unless they say so. PET-MAD ran with D3 dispersion. The slab is Rh100, with its lowest 50 atoms held, in a cell of 1.57 nm² by 25 Å, with a dipole correction. Its k-mesh is 2×2 shifted for structures and 3×3 for energies, which are extrapolated from a Gaussian smearing of 0.2 eV. Each energy had a search for lower electronic states. rev-vdW-DF2's also tested for a magnet, and the other methods have spin only where it found one. In a bond or a structure the slab's atoms are marked (s) and the layer's (l), and z is from the slab's highest atom under the layer alone. Atoms count as bonded within 1.22 times the sum of their covalent radii plus 0.1 Å, and hollows of different stacking aren't told apart. Wavenumbers are with the slab held still, so by the reduced mass the stretch of a bond to one of its atoms is too low, by up to about half where that atom is much the lighter. The layer is held still too, so the stretch of a heavy atom's bond to one of its light atoms can be several times too low. The layer's copies are spectators, and whatever the equation names is added to them. Every structure has that same count, which stay whole on the slab but are arranged anew, and its energy is taken against the layer alone, as its own search arranged it, which needn't be the lowest way. What is added can squeeze the spectators into the rest of a small cell, which can cost more than on a wide face at this coverage. Only a metal atom that is added, bare or in a complex, may bond to spectators, and not if one of its ligands is their like. Any other bond to one counts as another species, and so as another step. Whether such a layer would form, or last at a process's temperature, isn't tested here.", "the_layer_alone_in_rev-vdW-DF2": {"copies_by_their_bonds": {"C to 1 Rh (×3); O to 1 Rh; O to 2 Rh": 3}}, "known_errors": ["Against 9 binding energies of H, O and small molecules on Ru, Rh and Ir, derived from measurements, the mean absolute error was 0.33 eV (29% of the mean size) in rev-vdW-DF2, 0.49 (43%) in r²SCAN+rVV10, 0.33 (29%) in optB88-vdW and 0.29 (25%) in RPBE. In rev-vdW-DF2, all of them were too strong. RPBE's error is mostly that of NH₃ and two alkanes, which it binds too weakly or not at all. In rev-vdW-DF2, 7 differences between them of over 0.2 eV (0.61 on average) were 25% off, and 100% had the right sign. So rev-vdW-DF2 missed our pass mark (0.2 eV and 25%, with differences under 50% off and 85% right in sign). Trends between faces are barely tested. No measured case had a halogen, a precursor or a large ligand, or was on Mo or a compound.", "In all 26 whole reactions that were checked against tabulated enthalpies (of metal halides, carbonyls and RuO₄), all four methods put the way from the gaseous precursor to the film too far uphill, by a mean 1.6 to 1.9 eV a molecule (47% to 57% of the mean size). Their spread doesn't show this error, and how it's shared among the steps is unknown.", "That check is of clean faces. Among spectators only two values were checked, water's binding among O on Ru and CO's barrier to burning among O on Rh (with 0.44 of a layer, against the measured 0.5), and the mean absolute error was 0.18 eV (20% of the mean size) in rev-vdW-DF2, 0.33 (37%) in r²SCAN+rVV10, 0.18 (21%) in optB88-vdW and 0.27 (30%) in RPBE. These are too few for a pass.", "A lower arrangement may exist. A fragment that is no step's reactant has seldom had such a start.", "Of 161 random states and tops on covered faces, a search twice as long from another seed found one lower by over 0.1 eV for 29 (18%), by 1.12 eV at most, and only a higher one for 25. It found one for 1 of the 2 that had none.", "In 14 random cases with no spin in the narrower cells, VASP's r²SCAN+rVV10 gave the saddles' heights over their two ends within 0.008 eV of this program's on average (1.0% of their mean size), and 0.04 eV at worst."], "search": "The learned potential PET-MAD relaxed 56 starts, and then 32 changes to the lowest. The starts brought the free molecule down onto the layer or into a hole in it, or took its poses from the clean face, so a lower form may lie behind a barrier. Some were set aside, as it broke up (3 starts). Another learned potential relaxed the lowest again. DFT relaxed 6 of the proposed structures. The given state is from one that was taken from the path of a step.", "reaction": "Al(CH3)3(g) → Al(CH3)3*", "its_energy_eV": {"covered": {"rev-vdW-DF2": -1.95, "r²SCAN+rVV10": -2.29, "optB88-vdW": -1.9, "RPBE": -0.1, "range": "2.19 eV, 140% of their mean size (0.39 eV without RPBE)", "signs": "agree"}, "clean": {"rev-vdW-DF2": -2.23, "r²SCAN+rVV10": -2.65, "optB88-vdW": -2.16, "RPBE": -0.86}}, "rise_from_the_clean_face_eV": {"rev-vdW-DF2": 0.28, "r²SCAN+rVV10": 0.36, "optB88-vdW": 0.26, "RPBE": 0.76, "range": "0.50 eV, 120% of their mean size (0.10 eV without RPBE)", "signs": "agree"}, "entrance": "PET-MAD pressed the molecule through the layer onto the slab and lifted it off in several ways, and DFT relaxed only the highest point of the lowest one or two, with the height of its centre held and springs that keep its bonds from stretching far, which can raise it. A point whose layer then moved by over 0.8 Å is passed over, so the easiest way in may be lower. It lay 5.4 Å from the slab, and at -0.15 eV against the free molecule in rev-vdW-DF2. So no clear barrier over the gas was seen, but the potential may hide one further in. The layer moved by up to 0.3 Å in that relaxation, so a point further in may lie higher.", "in_rev-vdW-DF2": {"bonded": "Al to 3 Rh; C to 1 Rh (×2)", "bonded_on_the_clean_face": "Al to 3 Rh; C to 1 Rh (×2)", "bonds_to_the_slab_Å": {"Al1–Rh(s)": [2.43, 2.49, 2.57], "C2–Rh(s)": [2.16], "C6–Rh(s)": [2.19]}, "own_bonds_Å": {"Al1–C2": 2.29, "Al1–C6": 2.22, "Al1–C10": 1.97}, "bader_charge_e": 0.81, "bader_charges_e": {"Al1": 2.18, "C2": -0.41, "C6": -0.43, "C10": -0.71}, "work_function_eV": {"the_layer_alone": 4.37, "with_it": 4.36}, "wavenumbers_cm-1": "81 99 112 124 136 142 173 189 238 252 277 301 401 414 591 618 643 661 684 724 739 1165 1182 1222 1347 1353 1389 1402 1407 1431 2806 2867 2921 2924 2967 3000 3006 3019 3034", "to_the_nearest_spectators_Å": ["H7–O(l) 2.28", "H5–O(l) 2.34", "H8–O(l) 2.40"], "structure_Å": "Al1 0.00 0.00 1.85; C2 -2.00 -1.08 2.19; H3 -2.70 -1.93 2.12; H4 -1.22 -1.46 2.89; H5 -2.55 -0.25 2.65; C6 -0.63 2.11 2.17; H7 -1.42 2.87 2.12; H8 0.28 2.57 2.59; H9 -1.05 1.41 2.94; C10 1.08 -0.36 3.46; H11 0.49 -0.33 4.39; H12 1.56 -1.35 3.36; H13 1.88 0.39 3.52; Rh(s) -1.69 -0.75 0.07; Rh(s) -0.36 1.67 0.05; Rh(s) 1.03 -0.73 -0.22; O(l) -3.17 4.22 1.56; O(l) -4.76 -0.20 1.86; O(l) 1.35 4.58 1.87"}, "notes": ["Some of the clean face's values are from a cell of another width."], "doubts": ["Some of these results are doubtful; see the notes after them."], "notes_on_the_results": {"doubts": ["In rev-vdW-DF2 1 of 6 starts of Al(CH3)3* didn't stay as they were. The lowest of those became Al(CH3)2* + CH3*, 0.41 eV below the given state, which may be short-lived."]}, "run_times": ["a search for a fragment's layers with the learned potential PET-MAD (226 atoms): 5,466 s on 16 vCPUs (AMD EPYC).", "anneals by molecular dynamics, and relaxations with a learned potential, and not DFT (142 atoms): 129 s on one shared H100.", "relaxations with a learned potential, and not DFT, 2 runs (142 to 155 atoms): 2 s each on one shared H100.", "rev-vdW-DF2 relaxation of a slab in our DFT code, 10 runs (142 to 155 atoms): 112 to 1,746 s each on 16 vCPUs (AMD EPYC, Intel Xeon).", "a run of our DFT code that needed more memory, 3 runs (142 to 155 atoms): 481 to 953 s each on 16 vCPUs (AMD EPYC, Intel Xeon).", "rev-vdW-DF2 single point on a slab in our DFT code, with a search for lower electronic states, 3 runs (142 to 155 atoms): 484 to 761 s each on 32 vCPUs (AMD EPYC, Intel Xeon).", "a search for a fragment's poses with the learned potential PET-MAD (113 atoms): 1,827 s on 16 vCPUs (AMD EPYC).", "a search for a fragment's poses among spectators with the learned potential PET-MAD (155 atoms): 1,675 s on 16 vCPUs (Intel Xeon).", "rev-vdW-DF2 single point on a slab in our DFT code, with a search for lower electronic states, 4 runs (142 to 155 atoms): 87 to 1,132 s each on 16 vCPUs (AMD EPYC, Intel Xeon).", "r²SCAN+rVV10 single point on a slab in our DFT code, with a search for lower electronic states, 4 runs (142 to 155 atoms): 492 to 814 s each on 16 vCPUs (AMD EPYC, Intel Xeon).", "optB88-vdW single point on a slab in our DFT code, with a search for lower electronic states, 4 runs (142 to 155 atoms): 150 to 282 s each on 16 vCPUs (AMD EPYC, Intel Xeon).", "RPBE single point on a slab in our DFT code, with a search for lower electronic states, 4 runs (142 to 155 atoms): 143 to 342 s each on 16 vCPUs (AMD EPYC, Intel Xeon).", "rev-vdW-DF2 force constants of an adsorbate by finite differences in our DFT code, 3 runs (155 atoms): 1,399 to 1,482 s each on 16 vCPUs (AMD EPYC, Intel Xeon).", "rev-vdW-DF2 relaxation with a molecule's height held in our DFT code, with the learned potential PET-MAD choosing the steps, 2 runs (155 atoms): 195 to 261 s each on 16 vCPUs (AMD EPYC, Intel Xeon)."]}